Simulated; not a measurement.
{"step": "SiH2F2* → SiHF2* + H*", "face": "NiSi₂(111)", "about": "Part of a network of reactions for the thermal atomic layer deposition of NiSi2 on itself. The slab was cut from the crystal at rev-vdW-DF2's lattice (a = 5.437 Å), and is 10.9 Å thick, with its lowest 50% of atoms held and Si outermost. In rev-vdW-DF2 it had the lowest surface energy of 18 endings of 9 low-index faces that aren't polar, each in its smallest cell, at chemical potentials midway between those of the film's equilibria with its two neighbouring solids. In rev-vdW-DF2's tests of this slab with Cl, CO and an adatom, a finer k-mesh than the energies' moved an energy of adsorption by up to 0.02 eV (2.5%), a wider cell (where the site was the same) by 0.009 eV (1.1%), and more held layers by 0.01 eV (1.2%), where the percentages are of those energies' mean size.", "method": "Plane-wave PAW DFT in our DFT code. rev-vdW-DF2 made the structures and vibrations, from starts that learned potentials proposed, and r²SCAN+rVV10, optB88-vdW and RPBE are single points on those structures. optB88-vdW is close kin to rev-vdW-DF2, so their agreement shows little, and RPBE has no dispersion, so it binds large fragments too weakly. A star marks what is adsorbed. Each fragment is alone in its cell on a clean face, where a film that grows is crowded and rough. Energies are electronic, with no zero-point energy unless they say so. The slab is Ni36Si72, with its lowest 54 atoms held, in a cell of 1.15 nm² by 30 Å, with a dipole correction. Its k-mesh is 2×2 shifted for structures and 3×3 shifted for energies, which are extrapolated from a Gaussian smearing of 0.2 eV. Each energy had a search for lower electronic states. rev-vdW-DF2's also tested for a magnet, and the other methods have spin only where it found one. Wavenumbers are with the slab held still, so by the reduced mass the stretch of a bond to one of its atoms is too low, by up to about half where that atom is much the lighter. Reactants and products are each at their lowest found, and apart, from runs that aren't among those timed here. For a metal complex that any cycle doses, a whole silane, H2, O2, O3 and N2O, that is only among the forms in which it lands from the gas. Free molecules and solids were relaxed in rev-vdW-DF2 too, in cells and meshes of their own, and each method has one cutoff for them and the slab. Atoms count as bonded within 1.22 times the sum of their covalent radii plus 0.1 Å, and hollows of different stacking aren't told apart.", "search": "The learned potential PET-MAD began 18 scans and 40 guesses with the bonds half made, and refined the lowest, which it also tried at 24 other places. Another learned potential climbed from 32 copies of the lowest tops. DFT tried 3 of the lowest paths, and a lower one may exist. Moves between sites and conformers are taken to be faster than the step. One calculator jumped between all these structures, which is the likely cause of any warning on its trajectory's energy.", "known_errors": ["Against 15 barriers of small molecules on Ru, Rh, Ir and NiAl, derived from measurements (three are those of functionals that match molecular beams, one of them RPBE), the mean absolute error was 0.41 eV (46% of the mean size) in rev-vdW-DF2, 0.50 (55%) in r²SCAN+rVV10, 0.35 (39%) in optB88-vdW and 0.16 (18%) in RPBE. On average rev-vdW-DF2 put the 7 from the gas 0.56 eV (77%) too low, the 5 splittings on the surface 0.29 eV (31%) too low and the 3 recombinations 0.28 eV (22%) too high. In rev-vdW-DF2, 29 differences between them of over 0.2 eV (0.87 on average) were 58% off, and 86% had the right sign. So rev-vdW-DF2 missed our pass mark (0.2 eV and 25%, with differences under 50% off and 85% right in sign). RPBE met it. Trends between faces are barely tested. No measured case had a halogen, a precursor or a large ligand, or was on Mo or a silicide.", "A random 162 steps were searched again on PET-MAD alone, about three times as hard and from another seed. In rev-vdW-DF2 its top was over 0.1 eV lower (about 14% of a typical barrier) in 24, and that much higher in 11. Only 10 of the lower ones were converged saddles that lead to the products, and those were at most 0.5 eV lower.", "As a test of the program alone, VASP made r²SCAN+rVV10 single points on the same structures for 1099 steps of smaller fragments without spin. Its barriers differed from our DFT code's by a mean 0.004 eV (0.6% of their mean size), and by at most 0.03."], "outcome": "The top is a saddle that was converged on DFT's forces, with a negative curvature along its mode. DFT relaxations from its two sides gave the structures before and after it. Those could stop at 0.05 eV/Å, so either may be a shelf and no true minimum.", "top_above_the_reactants_eV": {"rev-vdW-DF2": 0.58, "r²SCAN+rVV10": 0.61, "optB88-vdW": 0.61, "RPBE": 0.7, "range": "0.12 eV, 19% of their mean size (0.03 eV without RPBE)"}, "top_above_the_free_molecule_eV": {"rev-vdW-DF2": 0.36, "r²SCAN+rVV10": 0.38, "optB88-vdW": 0.33, "RPBE": 0.79, "range": "0.46 eV, 99% of their mean size (0.05 eV without RPBE)", "signs": "agree"}, "reaction_energy_eV": {"rev-vdW-DF2": -0.63, "r²SCAN+rVV10": -0.85, "optB88-vdW": -0.62, "RPBE": -0.51, "range": "0.34 eV, 52% of their mean size (0.23 eV without RPBE)", "signs": "agree"}, "rates": {"about": "By transition-state theory, at kT/h over the highest in free energy of the top and the two sides, with no tunnelling, diffusion or count of equivalent paths. Where two fragments meet, a constant is per site, and is to be multiplied by both coverages. The adsorbate's atoms vibrate harmonically on a rigid slab, with imaginary modes and those under 50 cm⁻¹ raised to that, which understates the entropy of what is loosely bound.", "°C": [200, 300, 400], "forward": {"rev-vdW-DF2_zero_point_change_to_the_top_eV": -0.09, "rev-vdW-DF2_prefactor_over_the_top_at_300_°C_per_s": "3.0e+11", "log10_rate_constant_per_s": {"rev-vdW-DF2": [6.3, 7.2, 7.9], "r²SCAN+rVV10": [5.9, 6.9, 7.6], "optB88-vdW": [6.0, 7.0, 7.6], "RPBE": [5.0, 6.1, 6.9], "range": [1.3, 1.1, 1.0], "range_without_RPBE": [0.4, 0.3, 0.3]}}, "backward": {"rev-vdW-DF2_zero_point_change_to_the_top_eV": -0.06, "rev-vdW-DF2_prefactor_over_the_top_at_300_°C_per_s": "4.1e+12", "log10_rate_constant_per_s": {"rev-vdW-DF2": [0.4, 2.6, 4.1], "r²SCAN+rVV10": [-2.3, 0.3, 2.2], "optB88-vdW": [0.1, 2.4, 3.9], "RPBE": [0.3, 2.5, 4.0], "range": [2.7, 2.3, 1.9], "range_without_RPBE": [2.7, 2.3, 1.9]}}, "from_the_gas": {"about": "Of an ideal gas that is trapped at every collision, and then either leaves or takes this step, on 15 sites a nm².", "collisions_per_site_and_s_at_10_Pa": [9800.0, 8900.0, 8200.0], "log10_chance_per_collision": {"rev-vdW-DF2": [-7.0, -6.2, -5.7], "r²SCAN+rVV10": [-7.1, -6.4, -5.8], "optB88-vdW": [-6.6, -6.0, -5.5], "RPBE": [-11.6, -10.0, -8.9], "range": [5.0, 4.0, 3.4], "range_without_RPBE": [0.5, 0.4, 0.3]}}}, "in_rev-vdW-DF2": {"apart": {"SiH2F2*": "no bond to the slab", "SiHF2*": "Si to 1 Si", "H*": "H to 1 Si"}, "along_the_path": {"before": {"eV_against_the_top_on_the_structures_mesh": -0.6, "parting_Si2–H4_Å": 1.49, "bonded": "no bond to the slab"}, "top": {"eV_against_the_top_on_the_structures_mesh": 0.0, "parting_Si2–H4_Å": 1.67, "bonded": "Si to 1 Si; H to 1 Si"}, "after": {"eV_against_the_top_on_the_structures_mesh": -1.23, "parting_Si2–H4_Å": 3.88, "bonded": "Si to 1 Si; H to 1 Si"}}, "at_the_top": {"bonds_to_the_slab_Å": {"Si2–Si(s)": [2.64], "H4–Si(s)": [1.84]}, "own_bonds_Å": {"F1–Si2": 1.62, "Si2–H3": 1.49, "Si2–H4": 1.67, "Si2–F5": 1.63}, "bader_charge_e": -0.29, "bader_charges_e": {"F1": -0.85, "Si2": 2.58, "H3": -0.64, "H4": -0.52, "F5": -0.86}, "work_function_eV": {"clean": 4.74, "with_it": 5.46}, "largest_move_of_a_slab_atom_Å": 0.17, "wavenumbers_cm-1": "306i 24 57 69 151 221 267 357 702 770 790 805 855 1273 2129", "structure_Å": "F1 0.00 0.00 3.54; Si2 0.26 -1.19 2.47; H3 1.57 -1.83 2.80; H4 0.70 -0.02 1.37; F5 -0.96 -2.17 2.92; Si(s) -0.09 -2.27 0.08; Si(s) 1.68 0.87 0.08"}}, "notes": ["SiH2F2* is taken as it lands from the gas, with no full bond from its Si to the slab. A form with one may be much lower, and may be the one in which it lands on another face."], "run_times": ["a search for a fragment's poses with the learned potential PET-MAD (113 atoms): 607 s on 16 vCPUs (AMD EPYC).", "a search for a step's saddles with the learned potential PET-MAD (113 atoms): 1,873 s on 16 vCPUs (AMD EPYC).", "rev-vdW-DF2 search for a saddle and its ends in our DFT code, with the learned potential PET-MAD choosing the steps, 2 runs (113 atoms): 2,396 to 3,399 s each on 16 vCPUs (AMD EPYC, Intel Xeon).", "rev-vdW-DF2 relaxation of a slab in our DFT code (108 atoms): 33 s on 16 vCPUs (AMD EPYC).", "rev-vdW-DF2 single point on a slab in our DFT code, with a search for lower electronic states, 3 runs (108 to 113 atoms): 26 to 466 s each on 16 vCPUs (AMD EPYC).", "r²SCAN+rVV10 single point on a slab in our DFT code, with a search for lower electronic states, 2 runs (108 to 113 atoms): 154 to 190 s each on 16 vCPUs (AMD EPYC).", "optB88-vdW single point on a slab in our DFT code, with a search for lower electronic states, 2 runs (108 to 113 atoms): 47 to 55 s each on 16 vCPUs (AMD EPYC).", "RPBE single point on a slab in our DFT code, with a search for lower electronic states, 2 runs (108 to 113 atoms): 34 to 51 s each on 16 vCPUs (AMD EPYC).", "searches for saddles and their ends with a learned potential, and not DFT (113 atoms): 27 s on one shared H100.", "rev-vdW-DF2 force constants of an adsorbate by finite differences in our DFT code (113 atoms): 447 s on 16 vCPUs (AMD EPYC)."]}